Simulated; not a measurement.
{"formula": "Ag3PS4", "space_group": "P-43n", "property": "Seebeck coefficient against doping and temperature", "of": {"carriers": "electrons"}, "method": {"name": "Boltzmann equation at a constant relaxation time, on HSE06's bands with spin–orbit coupling, as our own script fitted them to its levels and r²SCAN's", "program": "The DFT code and BoltzTraP2 26.3.1", "known_error": "In our only tests with gaps over 1 eV in r²SCAN, on three oxides and TiCoSb, whose gaps reach 2.2 eV, it fell short of all 14 measured coefficients, typically by a third."}, "notes": ["BoltzTraP2 interpolated the bands from 80 k-points that symmetry leaves distinct, and misses further points near the edges by about 1 meV.", "Each mass is that of one parabolic band with as many electrons and the same conductivity or Seebeck coefficient.", "While one sign of carrier conducts, the coefficient depends on how the relaxation time changes with energy, and not on its length. The second set of values has scattering in proportion to the density of states, which in doped crystals missed measurements by more, nearly always falling short, and sometimes had the wrong sign.", "Doping only moves the Fermi level in the static crystal's bands, which is crude at 10²¹ per cm³. Phonon drag and polarons are left out, and whether the crystal can be so doped or so heated isn't calculated.", "The remaining notes are on the crystal's structure and ground state.", "r²SCAN puts Cu's and Ag's filled d levels too high, so such a compound's gap is typically 0.6 to 1.1 eV too narrow, and can close."], "caution": "Some of these results are doubtful; see the notes after them.", "values": {"net_doping_per_cm3": [1e+18, 1e+19, 1e+20, 1e+21], "seebeck_coefficient_microvolt_per_K": {"300 K": [-310, -133, -36, null], "600 K": [-399, -210, -71, null], "900 K": [-456, -263, -107, null]}, "seebeck_coefficient_with_scattering_by_density_of_states_microvolt_per_K": {"300 K": [-260, -96, -19, null], "600 K": [-348, -162, -37, null], "900 K": [-400, -208, -54, null]}, "conductivity_over_relaxation_time_1e18_per_ohm_m_s": {"300 K": [0.12, 1.1, 9.7, null], "600 K": [0.11, 1.1, 9.6, null], "900 K": [0.1, 1.0, 9.0, null]}, "fermi_level_above_the_conduction_band_bottom_eV": {"300 K": [-0.03, 0.06, 0.3, null], "600 K": [-0.11, 0.03, 0.29, null], "900 K": [-0.22, -0.02, 0.27, null]}, "conductivity_mass_in_electron_masses": {"300 K": [0.24, 0.25, 0.29, null], "600 K": [0.26, 0.26, 0.29, null], "900 K": [0.27, 0.27, 0.31, null]}, "seebeck_mass_in_electron_masses": {"300 K": [0.24, 0.24, 0.26, null], "600 K": [0.24, 0.24, 0.26, null], "900 K": [0.25, 0.25, 0.28, null]}, "highest_power_factor_over_relaxation_time_1e10_W_per_m_K2_s": {"300 K": 2.0, "600 K": 5.4, "900 K": 13}, "doping_at_that_power_factor_per_cm3": {"300 K": 1e+19, "600 K": 3e+19, "900 K": 3e+20}, "seebeck_coefficient_at_that_power_factor_microvolt_per_K": {"300 K": -133, "600 K": -133, "900 K": -78}, "with_a_coefficient_of_at_least_100_microvolt_per_K": {"highest_power_factor_over_relaxation_time_1e10_W_per_m_K2_s": {"900 K": 10}, "doping_at_that_power_factor_per_cm3": {"900 K": 1e+20}, "seebeck_coefficient_at_that_power_factor_microvolt_per_K": {"900 K": -100}}, "gap_of_these_bands_eV": 1.86}, "structure": {"cell": {"a": 6.926}, "sites": [["Ag", "6c", 0.25, 0.5, 0], ["P", "2a", 0, 0, 0], ["S", "8e", 0.1718, 0.1718, 0.1718]], "relaxed_in": "r²SCAN", "starting_structure": "a calculated one from the Open Quantum Materials Database"}, "ground_state": {"method": "r²SCAN", "program": "dft", "energy_above_hull_meV_per_atom": 27, "magnetic_order": "none"}, "notes_on_the_results": {"notes": ["The bands are r²SCAN's, corrected by a fit to HSE06's own levels at 34 k-points. Near the edges the fit misses a point that is left out of it by about 2 meV, on average.", "The bands have a gap of 1.86 eV, against a gap of 1.20 eV in r²SCAN with spin–orbit coupling.", "Within 0.3 eV of their bottom, the conduction bands have minima at Γ (one valley).", "A null Seebeck coefficient at one doping is where the Fermi level would lie over 0.5 eV beyond the gap, which wasn't calculated.", "The highest power factor is sought among the dopings of 10¹⁷ to 10²¹ per cm³ that give the coefficient the carriers' own sign, and leave the Fermi level within 0.5 eV of the gap. At 900 K it is still rising at one of those limits. At 900 K its coefficient is under 100 μV/K in size, so the carriers' own conduction of heat would leave a poor thermoelectric.", "The remaining notes are on the crystal's structure and ground state.", "The crystal lies 27 meV per atom above another structure of this formula, a measured one (COD 1510028) in space group Pmn2_1."]}, "run_times": {"this_property": ["r²SCAN+SOC single point with band energies, 4 runs (16 atoms, 32 k-points): from 10 s (bands at 4 k-points) to 57 s (bands at 64 k-points) on 16 vCPUs (AMD EPYC), summing to 1.9 min.", "Gaussian-process model of a hybrid's correction to the bands, 3 runs: 1 to 2 s each on 4 vCPUs (AMD EPYC), summing to 4 s.", "HSE06+SOC single point with band energies, 5 runs (16 atoms, 3×3×3 k-mesh, bands at 6 k-points, light settings): 96 s to 1.9 min each on 32 vCPUs (AMD EPYC), summing to 8.8 min.", "BoltzTraP2, band interpolation and Boltzmann transport (16 atoms, 26 bands, 80 irreducible k-points): 4 s on 4 vCPUs (AMD EPYC).", "BoltzTraP2, band interpolation and search for valleys (16 atoms, 26 bands, 80 irreducible k-points): 2 s on 4 vCPUs (AMD EPYC).", "Together these used 5.2 vCPU-hours."]}}